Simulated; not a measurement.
{"formula": "CuFe2O4", "space_group": "P4_122", "property": "refractive index and optical absorption", "method": {"name": "r²SCAN+U by independent particles, moved to HSE06's gap, without excitons, local fields, phonons or spin–orbit coupling", "program": "dft", "known_error": "We have no test on magnets, and in our tests on 54 other crystals with direct gaps over 1.2 eV, it missed the refractive index measured below the gap by 3% on average."}, "notes": ["HSE06 can hold up moments and open a false gap in a compound that is really a metal, as many with one d electron or a mixed valence are.", "The onsets share the error of HSE06's gap. In our tests on 44 magnetic insulators of 3d metals, HSE06 missed the measured gap, mostly an edge of absorption, by 0.7 eV on average, and was usually too wide.", "The remaining notes are on the crystal's structure and ground state.", "r²SCAN binds monovalent Cu in oxides too weakly against divalent Cu and the metal, by about 0.1 eV for each Cu atom in our test against measurement. So it makes Cu₂O unstable against CuO and Cu, though the real one is stable.", "r²SCAN+U can choose the wrong magnetic order, or give one to a crystal that really has none."], "caution": "Some of these results are doubtful; see the notes after them.", "values": {"refractive_index_at_long_wavelengths": 2.15, "electronic_permittivity": 4.63, "refractive_index_at_589_nm": 2.22, "refractive_index_at_589_nm_by_polarisation": {"across c": 2.27, "along c": 2.11}, "birefringence_at_long_wavelengths": 0.142, "birefringence_at_589_nm": 0.16, "abbe_number": 22, "onset_of_direct_absorption_at_1_per_μm_eV": 3.46, "onset_above_band_gap_eV": 0.51, "onset_of_direct_absorption_at_10_per_μm_eV": 4.5, "direct_absorption_at_589_nm_per_μm": 0, "efficiency_of_an_ideal_solar_cell_0.5_μm_thick_by_direct_absorption_percent": 1.3}, "structure": {"cell": {"a": 5.801, "c": 8.786}, "sites": [["Cu", "4a", 0, 0.2474, 0], ["Fe", "4b", 0.5, 0.2425, 0], ["Fe", "4c", 0.251, 0.251, 0.375], ["O", "8d", 0.0183, 0.2512, 0.7399], ["O", "8d", 0.2523, 0.4869, 0.9906]], "relaxed_in": "r²SCAN+U (U = 2.5 eV on Fe)", "starting_structure": "a calculated one from the Open Quantum Materials Database"}, "ground_state": {"method": "r²SCAN+U", "program": "dft", "energy_above_hull_meV_per_atom": 43, "magnetic_order": "ferrimagnetic"}, "notes_on_the_results": {"notes": ["Every transition is moved up by 2.54 eV, which makes the least direct gap 3.12 eV, as in HSE06. The band gap in HSE06 is 2.95 eV, and without a phonon or the flip of a spin nothing is absorbed between the two.", "The transition across r²SCAN+U's least direct gap, at M, is forbidden or nearly so: its Kane energy 2|p|²/m is under 0.01 eV. The first transition at that point whose mean Kane energy is 1 eV or more lies 2.83 eV higher.", "Direct absorption that is under 1 per μm, but can still matter in a thick piece, begins at the least direct gap of 3.12 eV.", "Some polarisation reaches 1 per μm at 3.39 eV, and at 3.47 eV all of them do, a spread of 0.08 eV. By axis, it is first reached at 3.47 eV across c and 3.39 eV along c.", "Up to 10 eV, the mean ε₂, smoothed by 0.1 eV, has peaks of 0.25 at 3.7 eV and 6.6 at 6.4 eV.", "Sunlight (AM1.5G) offers 2.2 mA/cm² above the band gap of 2.95 eV, of which a film 500 nm thick on a mirror, with no reflection at its front, absorbs 0.5 by direct transitions. With only the radiative loss of a perfect absorber with that gap, a film's efficiency would be 1.3%. That is as uncertain as the absorption near the edge.", "The shift exceeds the gap that it corrects, so the strength of the absorption near the edge is uncertain. Where that absorption is strong, the index is uncertain too, even at long wavelengths. In a magnet one shift for all transitions is crude, and those within an ion's own shell, which colour many such crystals, are missing.", "The remaining notes are on the crystal's structure and ground state.", "The crystal has moments on Cu, which has no U, and in our tests on such compounds the gap in r²SCAN+U was typically a third of HSE06's."]}, "run_times": {"this_property": ["HSE06 single point (28 atoms, 32 k-points, spin-polarised): 75 s on 16 vCPUs (AMD EPYC).", "r²SCAN+U single point with independent-particle optics (28 atoms, 150 k-points, 75-point k-mesh for the optics, 263 bands, k·p interpolation between the k-points, spin-polarised): 54 s on 16 vCPUs (AMD EPYC).", "r²SCAN+U single point with independent-particle optics (28 atoms, 150 k-points, 1 k-point for the optics, 75 empty bands, spin-polarised): 51 s on 16 vCPUs (AMD EPYC).", "Together these used 48 vCPU-minutes."]}}